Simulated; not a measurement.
{"material": "amorphous Sn₅₃In₄₇ oxide", "nominal_atomic_percent": {"In": 17.0, "O": 63.83, "Sn": 19.17}, "how_its_cells_were_made": "The learned potential PET-MAD-S 1.6 cooled 6 melts of about 100 atoms (starting temperature 3300 to 3800 K) at 73 to 230 K/ps, with its pressure corrected to DFT's, to 45% of their starting temperature, and then to 300 K in a few ps. VASP, in r²SCAN+rVV10 without spin, then relaxed each glass's atoms and volume at 0 K. Springs kept the hot anions from pairing. So fast a quench leaves more disorder than a real glass has, and the composition may really crystallise or unmix.", "cell": "Number 5 of 6. One cell's values scatter about the glass's.", "atoms_in_the_cell": {"In": 16, "O": 62, "Sn": 19}, "structure": {"method": "A learned potential's quench, last relaxed in r²SCAN+rVV10 by our DFT code.", "cubic_cell_side_angstrom": 10.845, "positions_angstrom": {"In": [[3.71, 3.15, 9.96], [5.54, 0.01, 1.05], [2.76, 8.6, 1.36], [0.28, 6.27, 3.49], [3.06, 4.34, 5.59], [3.07, 6.59, 8.79], [9.14, 5.73, 0.66], [9.54, 3.41, 3.26], [8.67, 8.54, 2.11], [7.0, 0.66, 8.52], [9.12, 4.66, 8.6], [8.9, 0.73, 0.46], [0.52, 8.02, 9.57], [3.47, 10.23, 8.11], [0.43, 0.38, 2.73], [3.37, 5.81, 1.78]], "O": [[1.1, 6.28, 8.34], [4.71, 5.55, 9.56], [9.49, 7.13, 9.73], [4.88, 3.27, 6.28], [0.24, 4.42, 2.17], [6.89, 10.33, 10.34], [5.59, 3.13, 9.1], [5.97, 0.55, 4.76], [10.02, 2.98, 7.64], [9.4, 9.57, 0.22], [1.94, 2.91, 6.75], [3.34, 0.31, 6.17], [9.96, 7.03, 1.97], [5.42, 3.06, 3.34], [4.79, 7.4, 1.25], [10.76, 2.01, 4.56], [2.73, 2.79, 4.14], [3.85, 8.92, 3.14], [9.53, 5.98, 7.03], [7.04, 4.35, 4.82], [0.24, 1.39, 10.12], [7.49, 5.07, 10.15], [4.27, 0.57, 2.7], [4.6, 5.84, 3.57], [1.53, 5.74, 5.2], [6.76, 9.34, 2.81], [8.84, 10.67, 5.45], [2.84, 1.29, 9.07], [8.51, 9.88, 8.17], [8.2, 2.07, 4.34], [9.4, 10.3, 2.91], [5.0, 2.16, 0.61], [7.52, 1.82, 6.86], [5.61, 4.87, 1.11], [1.99, 1.68, 1.35], [7.54, 7.49, 0.65], [1.7, 3.61, 9.7], [7.92, 2.04, 10.0], [5.19, 8.8, 5.22], [10.37, 7.82, 5.03], [3.0, 3.93, 1.16], [3.76, 10.15, 0.16], [0.34, 0.76, 6.92], [10.05, 4.22, 10.43], [1.97, 7.02, 2.57], [7.16, 6.69, 3.54], [6.51, 7.68, 9.02], [9.48, 5.18, 4.41], [3.55, 5.08, 7.43], [7.73, 7.97, 6.2], [2.25, 7.24, 10.64], [0.12, 8.55, 7.47], [7.47, 4.56, 7.36], [3.84, 8.19, 7.71], [1.11, 9.91, 1.24], [5.86, 6.31, 6.45], [1.7, 9.73, 9.21], [1.89, 10.8, 4.1], [5.56, 10.22, 7.73], [7.95, 4.08, 1.85], [10.15, 1.92, 1.72], [7.27, 1.0, 1.85]], "Sn": [[1.72, 1.43, 5.44], [0.93, 2.23, 8.35], [5.79, 8.24, 7.1], [6.0, 6.52, 10.69], [0.65, 3.2, 0.61], [9.44, 1.67, 6.15], [4.09, 10.41, 4.46], [7.66, 0.18, 3.67], [9.38, 9.06, 6.44], [5.51, 4.67, 7.67], [1.94, 0.23, 10.67], [6.72, 3.32, 0.13], [0.45, 6.74, 6.53], [5.45, 7.77, 3.45], [6.36, 4.84, 3.02], [8.11, 8.69, 9.79], [6.33, 2.49, 5.24], [3.73, 2.44, 2.39], [7.95, 5.91, 5.73]]}}, "density": {"method": "The volume that VASP's r²SCAN+rVV10 gave after the learned potential's quench.", "known_error": "It was 4% from the measured density (root mean square) in 45 oxide glasses and dense films.", "g_per_cm3": 6.62}, "thermal_conductivity": {"method": "Calculated by the harmonic theory of Allen and Feldman, in r²SCAN+rVV10 without spin, by our plane-wave PAW DFT code. That relaxed the cell's atoms again at its volume, to 0.003 eV/Å, and found its force constants by perturbation theory, at 500 eV and Γ. They were interpolated to 4×4×4 wavevectors, with the long-ranged forces of the Born charges. A mode's diffusivity sums its couplings to the others by the heat flux, and we gave that sum's delta function a Gaussian's standard deviation of 1.1 meV, which is four spacings of the lower half of the modes. The modes have Bose–Einstein statistics, and the structure is frozen at every temperature. Anharmonicity, the long free paths of sound waves, any electrons' heat and a film's interfaces are left out.", "known_error": "It usually reads low, and it failed its check on films. For about 55 bulk oxide glasses at room temperature, it gave a median 0.8 of the measured value, and 0.65 to 1.1 for eight in ten. About a quarter of those were measured as diffusivities, which we multiplied by our own heat capacities. For 19 oxide and nitride films the median was 0.8 too, but that range was 0.5 to 1.6, and it predicted the changes between one laboratory's films no better than assuming none. In–Zn and In–Ga–Zn oxides read 0.45 to 0.75, and no oxide of Hf or Zr could be checked. Other temperatures are nearly unchecked, and the cold values can be much lower still, as Si₃N₄'s was at 100 K.", "at_300_k_w_per_m_k": 0.763, "along_x_y_and_z_at_300_k_w_per_m_k": [0.749, 0.733, 0.808], "by_temperature_w_per_m_k": {"100 K": 0.413, "150 K": 0.549, "200 K": 0.646, "250 K": 0.715, "300 K": 0.763, "400 K": 0.822, "500 K": 0.854, "600 K": 0.873}}, "dielectric_response": {"method": "Perturbation theory in r²SCAN+rVV10 by our DFT code, on a shifted 2×2×2 mesh, with the ions' part from the harmonic modes at Γ. One soft mode can dominate that part in a cell.", "known_error": "These weren't themselves checked against measurements. In 356 oxide cells both constants were a median 2% above those of a method in VASP, whose static constant erred by about 25% against measured oxides. That one was 1.6 to 1.8 times too high for five of nine films with much La or Zr, and only 0.4 to 0.6 of the four highest measured constants, those of Nb₂O₅, SrTa₂O₆, LaLuO₃ and a bismuth borate.", "electronic_dielectric_constant": 4.29, "static_dielectric_constant": 14.5, "mean_born_charges_e": {"In": 3.33, "O": -2.09, "Sn": 4.01}}, "notes_on_the_results": {"remarks": ["1 of the 6 melts showed Bragg peaks at first, and ended amorphous only when cooled again, faster."]}, "run_times": ["r²SCAN+rVV10 relaxation, perturbation theory with a field and Allen–Feldman sums in our DFT code (97 atoms): 642 s on 16 vCPUs (AMD EPYC)."]}